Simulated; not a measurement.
{"formula": "CrPSe2S2", "space_group": "C2/m", "property": "one free layer's structure and bands, and the energy to peel it off the crystal", "method": {"name": "r²SCAN+rVV10, with HSE06 for the gap that is marked so", "program": "dft", "known_error": "Layers with moments or a Hubbard U are all but untested against measurement, and in our tests of r²SCAN+rVV10 on others its exfoliation energies lay within the wide scatter of measurements for three crystals and 35% under the one measurement for a fourth, the gaps of 11 monolayers were on average a fifth narrower than tunnelling spectra give on a substrate (which itself narrows them), and the ionisation energies of three dichalcogenides were within 0.15 eV of the usual values on a substrate, so that with the narrow gaps their affinities came out 0.4 to 0.6 eV too large, while wide-gap BN's ionisation energy was 1.5 eV too small. Those tests were all without HSE06."}, "notes": ["The layer's values leave out spin–orbit coupling.", "The free layer keeps the order of spins that it has within the crystal, though the crystal as a whole is antiferromagnetic, and no other was tried.", "The shortest contact between the crystal's layers is Se–Se.", "The layer was relaxed with about 14 Å of vacuum between its images, keeping its symmetry, and wasn't tested for distortions or unstable vibrations. Its cell is converged to about 0.3% by its stress, with any steps made between relaxations in fixed cells.", "The space group and the ground state are the bulk crystal's, as are the sizes of the errors in the later notes, though their warnings about the method hold for the layer too.", "The remaining notes are on the crystal's structure and ground state.", "Without a U, the gap in r²SCAN+rVV10 of a compound with moments on an open d shell can be several times too narrow.", "r²SCAN+rVV10 can choose the wrong magnetic order, or give one to a crystal that really has none."], "caution": "Some of these results are doubtful; see the notes after them.", "values": {"exfoliation_energy_meV_per_Å2": 16.9, "exfoliation_energy_meV_per_atom": 57, "layer_band_gap_eV": 0.97, "layer_gap_is_direct": true, "layer_least_direct_gap_within_one_spin_eV": 1.38, "layer_valence_top_at": "Γ", "layer_conduction_bottom_at": "Γ", "layer_band_gap_hse06_eV": 1.7, "layer_ionisation_energy_eV": 5.64, "layer_electron_affinity_eV": 4.67, "layer_magnetic_order": "ferromagnetic", "layer_net_moment_μB_per_formula_unit": 3.0, "layer_thickness_between_outermost_nuclei_Å": 4.01, "layer_strain_when_freed_percent": {"least": -0.7, "greatest": 0.2}, "layer_spacing_in_the_crystal_Å": 6.44, "shortest_contact_between_layers_Å": 3.65}, "structure": {"free_layer": {"layer_group_in_its_standard_setting": "c2/m11", "cell": {"a": 6.626, "b": 6.626, "gamma": 112.55}, "columns": ["element", "x", "y", "height_Å", "moment_within_its_sphere_μB"], "atoms": [["Cr", 0.2472, 0.2472, 0.0, 2.77], ["Cr", 0.7528, 0.7528, 0.0, 2.77], ["P", 0.792, 0.208, -1.079, 0.02], ["P", 0.208, 0.792, 1.079, 0.02], ["Se", 0.1079, 0.3833, -2.003, -0.01], ["Se", 0.6167, 0.8921, -2.003, -0.01], ["Se", 0.3833, 0.1079, 2.003, -0.01], ["Se", 0.8921, 0.6167, 2.003, -0.01], ["S", 0.6024, 0.3976, -1.165, -0.03], ["S", 0.1264, 0.8736, -0.81, -0.05], ["S", 0.8736, 0.1264, 0.81, -0.05], ["S", 0.3976, 0.6024, 1.165, -0.03]], "relaxed_in": "r²SCAN+rVV10"}, "bulk_crystal": {"cell": {"a": 11.099, "b": 7.341, "c": 6.447, "beta": 91.85}, "sites": [["Cr", "4g", 0, 0.2468, 0], ["P", "4i", 0.2056, 0, 0.8374], ["Se", "8j", 0.1331, 0.2459, 0.6927], ["S", "4i", 0.1278, 0, 0.1295], ["S", "4i", 0.394, 0, 0.8208]], "relaxed_in": "r²SCAN+rVV10", "starting_structure": "a calculated one, made by putting other elements into a structure from the Materials Project or the Crystallography Open Database and relaxing it with the learned potential PET-OMat"}}, "ground_state": {"method": "r²SCAN+rVV10", "program": "dft", "energy_above_hull_meV_per_atom": 22, "magnetic_order": "antiferromagnetic"}, "notes_on_the_results": {"notes": ["The edges of the layer's gap belong to opposite spins.", "Where the edges lie is less sure than the gap, since other valleys may come close.", "In HSE06, by the DFT code, at the same positions and without spin–orbit coupling, the layer's gap is 1.70 eV. The crystal's gap in HSE06 is 1.46 eV.", "The remaining notes are on the crystal's structure and ground state.", "The crystal lies 22 meV per atom above another structure of this formula, one from OQMD in space group C2/m too but with its atoms arranged differently."]}, "run_times": {"this_property": ["r²SCAN+rVV10 single point, 10 runs (spin-polarised): from 10 s (12 atoms, 25 k-points, cell with vacuum) to 62 s (24 atoms, 75 k-points) on 16 vCPUs (AMD EPYC), summing to 6.1 min.", "r²SCAN+rVV10 relaxation in a fixed cell, 4 runs (12 atoms, 25 k-points, spin-polarised, cell with vacuum): from 12 s (7 steps) to 17 s (5 steps) on 16 vCPUs (AMD EPYC), summing to 59 s.", "r²SCAN+rVV10 single point with band energies, 2 runs (12 atoms, 25 k-points, spin-polarised, cell with vacuum): 18 s (bands at 28 k-points) and 47 s (bands at 85 k-points) on 16 vCPUs (AMD EPYC).", "HSE06 single point with band energies (12 atoms, 12 k-points, bands at 7 k-points, spin-polarised, cell with vacuum): 38 s on 32 vCPUs (AMD EPYC).", "HSE06 single point with band energies (24 atoms, 18 k-points, bands at 2 k-points, spin-polarised): 1.8 min on 16 vCPUs (AMD EPYC).", "Together these used 3.0 vCPU-hours."]}}